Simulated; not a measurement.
{"formula": "Ag5CuBr8", "space_group": "I-4", "property": "electric field gradients and quadrupole couplings", "method": {"name": "r²SCAN+U+rVV10 (U = 3 eV on Cu)", "program": "dft", "known_error": "In our tests on 74 crystals, none a known magnet or with a U, 83 quadrupole couplings lay typically 10% from the measured ones, but small ones can be far off, and in four salts with nearly degenerate d orbitals Fe's Mössbauer splittings were mostly 1.6 to 3 times too large."}, "notes": ["The gradients are for atoms at rest. Vzz is the tensor's principal value of largest size. A coupling is the size of eQVzz/h, for the isotope's tabulated quadrupole moment Q (Stone, IAEA, INDC(NDS)-0833, 2021). A site's number counts its element's sites in the structure's order.", "The gradients are those of the magnetic state, whose order, uneven filling of the orbitals or slight distortion can give a site a gradient or an asymmetry that the structure's symmetry forbids. Where it makes a site's atoms differ, the largest is given. An NQR line leaves out the hyperfine field of that order, which would split it.", "The remaining notes are on the crystal's structure and ground state.", "r²SCAN+U+rVV10 can choose the wrong magnetic order, or give one to a crystal that really has none."], "caution": "Some of these results are doubtful; see the notes after them.", "values": {"sites": {"Ag1": {"Vzz_1e21_V_per_m2": 4.24, "asymmetry": 0.0}, "Ag2": {"Vzz_1e21_V_per_m2": -0.95, "asymmetry": 0.81}, "Cu": {"Vzz_1e21_V_per_m2": -6.77, "asymmetry": 0.0, "Vzz_axis": "along c", "isotope": "63Cu", "quadrupole_coupling_size_MHz": 36.0, "highest_NQR_line_MHz": 18.0}, "Br1": {"Vzz_1e21_V_per_m2": -16.4, "asymmetry": 0.52, "isotope": "79Br", "quadrupole_coupling_size_MHz": 122, "highest_NQR_line_MHz": 63.8}, "Br2": {"Vzz_1e21_V_per_m2": -17.6, "asymmetry": 0.84, "isotope": "79Br", "quadrupole_coupling_size_MHz": 131, "highest_NQR_line_MHz": 72.9}}}, "structure": {"cell": {"a": 9.301, "c": 8.274}, "sites": [["Ag", "2a", 0, 0, 0], ["Ag", "8g", 0.2322, 0.257, 0.6124], ["Cu", "2c", 0, 0.5, 0.25], ["Br", "8g", 0.0352, 0.2568, 0.3558], ["Br", "8g", 0.0499, 0.2635, 0.8745]], "relaxed_in": "r²SCAN+U+rVV10 (U = 3 eV on Cu)", "starting_structure": "a calculated one from the Alexandria database"}, "ground_state": {"method": "r²SCAN+U+rVV10", "program": "dft", "energy_above_hull_meV_per_atom": 37, "magnetic_order": "ferromagnetic", "kind_of_order_is_decided_in_this_method": false}, "notes_on_the_results": {"notes": ["By Löwdin's projections, Cu's d orbitals hold 9.67 electrons, and dxy + dx²−y² − (dxz + dyz)/2 − dz² is −0.30, with z along the axis of Vzz. These counts move charge from anions to cations, so they compare only between sites with like neighbours, and to about 0.03 electron. A positive imbalance makes Vzz more positive, but uneven p orbitals, which aren't counted, often outweigh it.", "At Ag1, Ag2, Br1 and Br2, a coarser mesh of k-points may change the gradient by up to a quarter, or by 0.04 × 10²¹ V/m² where it is small.", "Where the asymmetry is near 1, Vzz's sign and axis say little.", "The remaining notes are on the crystal's structure and ground state.", "The magnetic order is undecided, since the lowest states are too close to rank with confidence.", "The electrons with a U may settle in several states, and this is the lowest that a search found in this cell.", "The ground state's Fermi level lies about 0.3 eV below a gap of about 2.0 eV, with 2 holes between them for every 14 atoms.", "The crystal comes out as a metal with its U, which suits insulators: a U favours moments, and an order of charges or orbitals that would open a gap can be missed."]}, "run_times": {"this_property": ["r²SCAN+U+rVV10 single point with electric field gradients, 2 runs (14 atoms, spin-polarised): 1.9 min (256 k-points) and 2.5 min (500 k-points) on 16 vCPUs (Intel Xeon).", "r²SCAN+U+rVV10 single point (14 atoms, 256 k-points, spin-polarised): 96 s on 16 vCPUs (Intel Xeon).", "Together these used 96 vCPU-minutes."]}}